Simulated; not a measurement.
{"material": "Au on diamond(001)", "family": "contacts to diamond", "design": {"semiconductor": "diamond", "face": "(001)", "contact": "Au", "termination": null}, "name": "Au on diamond(001)", "semiconductor": "diamond", "semiconductor_face": "(001)", "contact": "Au", "contact_structure": "fcc", "contact_space_group": "Fm-3m", "spin": "none, so any magnetic order is left out", "terminating_element": null, "segregated_element": null, "method": "Periodic cells of alternating semiconductor and contact, each with two interfaces and its own orientation of the contact, which takes the strain. The learned potential PET-MAD chose each cell's endings and arrangement. Our DFT code then relaxed all but the semiconductor's middle in r²SCAN (PAW, 480 eV). A barrier joins r²SCAN's Fermi level to the bulk's HSE06 band edges through the electrostatic potential in that middle, with spin–orbit coupling in the valence edge. It and the interface energy are means of the cell's two interfaces. The interface energy is against the bulk semiconductor and the strained contact, whose strain energy is the learned potential's, at the chemical potentials given, which are in the middle of any range that is left free, and against the pure element for any added atoms. That with no reservoir has each cell at the potentials that favour it least, of those that the two crystals allow. A relaxation has settled once its forces are under 0.12 eV/Å and the next step promises under 0.03 eV, or once they are under 0.35 eV/Å and two steps have gained under 0.03 eV.", "check_against_measurements": {"summary": "This method failed its comparison with measurements on such contacts. Against published hole barriers of 38 contacts on bare or terminated diamond, it was 0.62 eV off (root mean square), and 0.31 eV too high on average. The difference between two contacts or terminations was 0.66 eV off, which ties with the 0.67 eV of predicting none. Compounds and interface energies are unchecked. That comparison came before terminated faces were made to keep their order, and a rerun of most of those cases was no better. The calculated gap is 5.30 eV, against a measured 5.47 (as quoted by Baumann and Nemanich, Journal of Applied Physics 83, 2072, 1998). So these values are this method's, and aren't known to be a real contact's.", "properties": {}}, "notes": ["with one cell, the barrier is that of the arrangement found, and another search could give a different one", "every interface is clean and at 0 K; the search lets the outer 3 to 4 Å of each crystal mix, which for a reactive metal can take up most or all of the contact, as that may be only 11 Å thick", "the search is short and can miss the lowest arrangement, and the barriers have no image lowering or band bending", "the k-mesh is shifted to leave out the zone's centre, so states at a band's very edge aren't sampled; a negative barrier means that the Fermi level lies in the band, and its size is rough", "VASP supplied the band edges' small steps from the k-mesh to the true extrema, and the spin–orbit shift"], "electron_barrier_eV": 4.08, "hole_barrier_eV": 1.22, "hse06_band_gap_eV": 5.3, "interface_energy_J_per_m2": 4.32, "interface_energy_with_no_reservoir_J_per_m2": 4.32, "values_are": "means over the cells", "cells_without_a_result": 0, "barrier_standard_error_eV": 0.14, "barrier_standard_error_is": "from the 0.14 eV by which such a contact's cells usually scatter", "chemical_potentials_against_the_elements_eV": {"C": 0.0, "Au": 0.0}, "cells": [{"contact_face": "(111)", "contact_strains_percent": [-0.3, -1.3], "area_angstrom2": 50.7, "formula": "C176Au42", "electron_barrier_eV": 4.08, "hole_barrier_eV": 1.22, "interface_energy_J_per_m2": 4.32, "k_mesh": [6, 4, 1], "largest_force_eV_per_angstrom": 0.195, "relaxation_settled": true, "thickest_mixed_layer_angstrom": 0.0, "contact_atoms": 42, "contact_atoms_over_3.6_angstrom_from_the_semiconductors": 28, "structure_from_the_learned_potential": {"lattice_angstrom": [[-5.035, 0.0, 0.0], [-2.518, -10.071, 0.0], [-2.307, -2.516, 34.804]], "species": ["Au", "Au", "Au", "Au", "Au", "Au", "Au", "Au", "Au", "Au", "Au", "Au", "Au", "Au", "C", "C", "C", "C", "C", "C", "C", "C", "C", "C", "C", "C", "C", "C", "C", "C", "C", "C", "C", "C", "C", "C", "C", "C", "C", "C", "C", "C", "C", "C", "C", "C", "C", "C", "C", "C", "C", "C", "C", "C", "C", "C", "C", "C", "C", "C", "C", "C", "C", "C", "C", "C", "C", "C", "C", "C", "C", "C", "C", "C", "C", "C", "C", "C", "C", "C", "C", "C", "C", "C", "C", "C", "C", "C", "C", "C", "C", "C", "C", "C", "C", "C", "C", "C", "C", "C", "C", "C", "C", "C", "C", "C", "C", "C", "C", "C", "C", "C", "C", "C", "C", "C", "C", "C", "C", "C", "C", "C", "C", "C", "C", "C", "C", "C", "C", "C", "C", "C", "C", "C", "C", "C", "C", "C", "C", "C", "C", "C", "C", "C", "C", "C", "C", "C", "C", "C", "C", "C", "C", "C", "C", "C", "C", "C", "C", "C", "C", "C", "C", "C", "C", "C", "C", "C", "C", "C", "C", "C", "C", "C", "C", "C", "C", "C", "C", "C", "C", "C", "C", "C", "C", "C", "C", "C", "C", "C", "Au", "Au", "Au", "Au", "Au", "Au", "Au", "Au", "Au", "Au", "Au", "Au", "Au", "Au", "Au", "Au", "Au", "Au", "Au", "Au", "Au", "Au", "Au", "Au", "Au", "Au", "Au", "Au"], "cartesian_positions_angstrom": [[-5.788, -5.035, -14.227], [-5.789, -7.886, -14.209], [-0.754, -2.183, -14.209], [-3.284, -9.361, -14.203], [-3.285, -0.708, -14.205], [-3.244, -3.577, -14.094], [-3.246, -6.491, -14.093], [-5.028, -0.897, -11.846], [-5.03, -9.173, -11.847], [-5.056, -3.618, -11.777], [-5.057, -6.454, -11.776], [-2.545, -5.034, -11.76], [-2.518, -2.009, -11.602], [-2.519, -8.067, -11.6], [-5.03, -4.252, -9.712], [-5.046, -0.744, -9.706], [-5.041, -9.33, -9.706], [-5.032, -5.84, -9.706], [-2.515, -9.243, -9.677], [-2.513, -0.832, -9.681], [-2.516, -5.78, -9.631], [-2.515, -4.29, -9.634], [-3.784, -8.91, -8.921], [-3.788, -3.869, -8.917], [-6.292, -8.898, -8.914], [-1.241, -3.868, -8.922], [-3.783, -6.215, -8.916], [-3.783, -1.169, -8.93], [-6.284, -6.211, -8.918], [-1.259, -1.178, -8.914], [-3.785, -7.564, -8.106], [-3.784, -2.517, -8.116], [-6.289, -7.552, -8.1], [-1.253, -2.528, -8.104], [-3.776, -10.074, -7.906], [-6.294, -10.077, -7.914], [-3.784, -5.041, -7.898], [-6.278, -5.037, -7.902], [-2.521, -7.562, -7.176], [-2.523, -2.513, -7.185], [-5.035, -7.557, -7.17], [-5.031, -2.52, -7.176], [-7.551, -10.073, -7.065], [-2.512, -5.034, -7.062], [-5.038, -10.083, -7.064], [-5.032, -5.041, -7.052], [-2.518, -1.281, -6.224], [-5.029, -1.276, -6.229], [-2.52, -8.803, -6.224], [-5.038, -6.316, -6.221], [-2.512, -3.757, -6.234], [-2.513, -6.312, -6.232], [-5.035, -3.761, -6.229], [-5.027, -8.807, -6.23], [-1.254, -1.274, -5.342], [-3.775, -1.277, -5.333], [-6.288, -8.795, -5.344], [-3.773, -6.304, -5.344], [-3.774, -3.759, -5.346], [-1.255, -3.757, -5.34], [-6.295, -6.31, -5.332], [-3.776, -8.791, -5.329], [-6.295, -5.03, -4.455], [-6.295, -10.068, -4.456], [-1.258, -0.002, -4.455], [-3.775, -5.032, -4.456], [-3.776, -7.541, -4.442], [-3.776, -2.523, -4.441], [-1.259, -2.516, -4.443], [-6.294, -7.557, -4.442], [-5.036, -10.071, -3.561], [-5.036, -7.553, -3.561], [-5.036, -5.036, -3.561], [-2.518, -10.071, -3.561], [-2.518, -7.553, -3.561], [-2.518, -5.036, -3.561], [-2.518, -2.518, -3.561], [-5.036, -2.518, -3.561], [-5.036, -8.812, -2.67], [-5.036, -6.294, -2.67], [-5.036, -3.777, -2.67], [-2.518, -8.812, -2.67], [-2.518, -6.294, -2.67], [-2.518, -3.777, -2.67], [-2.518, -1.259, -2.67], [-5.036, -1.259, -2.67], [-1.259, -1.259, -1.78], [-3.777, -8.812, -1.78], [-3.777, -6.294, -1.78], [-3.777, -1.259, -1.78], [-6.294, -8.812, -1.78], [-6.294, -6.294, -1.78], [-1.259, -3.777, -1.78], [-3.777, -3.777, -1.78], [-3.777, -10.071, -0.89], [-3.777, -7.553, -0.89], [-3.777, -5.036, -0.89], [-3.777, 0.0, -0.89], [-6.294, -7.553, -0.89], [-6.294, -5.036, -0.89], [-1.259, -2.518, -0.89], [-3.777, -2.518, -0.89], [-5.036, -2.518, 0.0], [-2.518, -10.071, 0.0], [-2.518, -7.553, 0.0], [-2.518, -2.518, 0.0], [-5.036, -10.071, 0.0], [-5.036, -7.553, 0.0], [-5.036, -5.036, 0.0], [-2.518, -5.036, 0.0], [-5.036, -1.259, 0.89], [-2.518, -8.812, 0.89], [-2.518, -6.294, 0.89], [-2.518, -1.259, 0.89], [-5.036, -8.812, 0.89], [-5.036, -6.294, 0.89], [-5.036, -3.777, 0.89], [-2.518, -3.777, 0.89], [-3.777, -3.777, 1.78], [-3.777, -1.259, 1.78], [-6.294, -8.812, 1.78], [-1.259, -3.777, 1.78], [-1.259, -1.259, 1.78], [-3.777, -8.812, 1.78], [-3.777, -6.294, 1.78], [-6.294, -6.294, 1.78], [-3.777, -2.518, 2.67], [-6.294, -10.071, 2.67], [-6.294, -7.553, 2.67], [-1.259, -2.518, 2.67], [-3.777, -10.071, 2.67], [-3.777, -7.553, 2.67], [-3.777, -5.036, 2.67], [-1.259, -5.036, 2.67], [-2.518, -5.036, 3.561], [-2.518, -2.518, 3.561], [-5.036, -10.071, 3.561], [-5.036, -5.036, 3.561], [-5.036, -2.518, 3.561], [-2.518, -10.071, 3.561], [-2.518, -7.553, 3.561], [-5.036, -7.553, 3.561], [-2.522, -6.281, 4.448], [-2.518, -3.79, 4.452], [-5.034, -8.828, 4.45], [-5.032, -3.792, 4.451], [-5.04, -6.278, 4.446], [-5.035, -1.246, 4.45], [-2.519, -8.826, 4.452], [-2.523, -1.244, 4.45], [-3.778, -8.834, 5.337], [-3.776, -3.798, 5.343], [-3.782, -6.282, 5.33], [-6.297, -6.273, 5.336], [-1.262, -1.24, 5.332], [-1.256, -3.78, 5.337], [-6.293, -8.826, 5.342], [-3.779, -1.247, 5.342], [-3.778, -7.556, 6.158], [-1.262, -2.51, 6.175], [-6.297, -7.549, 6.17], [-3.775, -2.522, 6.174], [-3.777, -10.074, 6.29], [-3.772, -5.048, 6.285], [-3.781, -0.004, 6.292], [-6.304, -5.024, 6.281], [-2.532, -7.549, 7.008], [-5.024, -7.55, 7.002], [-5.038, -2.519, 7.015], [-2.518, -2.512, 7.022], [-2.523, -10.072, 7.224], [-2.515, -0.0, 7.22], [-5.036, -5.044, 7.207], [-2.522, -5.031, 7.222], [-5.044, -1.353, 8.029], [-5.031, -3.695, 8.02], [-2.527, -6.378, 8.028], [-2.531, -8.722, 8.028], [-5.024, -8.717, 8.025], [-5.019, -6.385, 8.028], [-2.511, -1.347, 8.034], [-2.529, -3.681, 8.036], [-6.293, -6.811, 8.74], [-6.296, -8.297, 8.744], [-1.254, -3.349, 8.788], [-3.776, -1.693, 8.789], [-1.26, -1.778, 8.824], [-3.77, -6.766, 8.819], [-3.778, -8.353, 8.824], [-3.789, -3.263, 8.822], [-1.261, -4.525, 10.716], [-3.776, -0.512, 10.713], [-6.268, -7.551, 10.877], [-3.755, -6.137, 10.888], [-3.756, -8.973, 10.892], [-1.264, -1.619, 10.96], [-3.786, -3.416, 10.961], [-5.561, -9.013, 13.204], [-5.559, -6.097, 13.206], [-5.521, -3.228, 13.316], [-3.003, -1.812, 13.317], [-3.015, -4.705, 13.321], [-0.499, -0.337, 13.324], [-3.016, -7.556, 13.34], [-2.19, -3.241, 15.747], [-4.708, -1.794, 15.748], [-2.203, -0.345, 15.728], [-2.189, -6.115, 15.74], [-4.72, -4.69, 15.727], [-7.224, -8.991, 15.74], [-4.721, -7.553, 15.719], [-1.356, -4.687, 18.188], [-3.886, -3.239, 18.169], [-1.368, -1.791, 18.169], [-6.39, -7.551, 18.198], [-3.888, -6.113, 18.177], [-3.874, -0.344, 18.189], [-3.888, -8.989, 18.177]]}, "structure_relaxed_in_r2scan": {"lattice_angstrom": [[-5.035, 0.0, 0.0], [-2.518, -10.071, 0.0], [-2.367, -2.517, 34.763]], "species": ["Au", "Au", "Au", "Au", "Au", "Au", "Au", "Au", "Au", "Au", "Au", "Au", "Au", "Au", "C", "C", "C", "C", "C", "C", "C", "C", "C", "C", "C", "C", "C", "C", "C", "C", "C", "C", "C", "C", "C", "C", "C", "C", "C", "C", "C", "C", "C", "C", "C", "C", "C", "C", "C", "C", "C", "C", "C", "C", "C", "C", "C", "C", "C", "C", "C", "C", "C", "C", "C", "C", "C", "C", "C", "C", "C", "C", "C", "C", "C", "C", "C", "C", "C", "C", "C", "C", "C", "C", "C", "C", "C", "C", "C", "C", "C", "C", "C", "C", "C", "C", "C", "C", "C", "C", "C", "C", "C", "C", "C", "C", "C", "C", "C", "C", "C", "C", "C", "C", "C", "C", "C", "C", "C", "C", "C", "C", "C", "C", "C", "C", "C", "C", "C", "C", "C", "C", "C", "C", "C", "C", "C", "C", "C", "C", "C", "C", "C", "C", "C", "C", "C", "C", "C", "C", "C", "C", "C", "C", "C", "C", "C", "C", "C", "C", "C", "C", "C", "C", "C", "C", "C", "C", "C", "C", "C", "C", "C", "C", "C", "C", "C", "C", "C", "C", "C", "C", "C", "C", "C", "C", "C", "C", "C", "C", "Au", "Au", "Au", "Au", "Au", "Au", "Au", "Au", "Au", "Au", "Au", "Au", "Au", "Au", "Au", "Au", "Au", "Au", "Au", "Au", "Au", "Au", "Au", "Au", "Au", "Au", "Au", "Au"], "cartesian_positions_angstrom": [[-5.734, -5.038, -14.234], [-5.745, -7.889, -14.224], [-0.712, -2.19, -14.226], [-3.239, -9.373, -14.224], [-3.243, -0.702, -14.224], [-3.191, -3.575, -14.078], [-3.192, -6.504, -14.074], [-5.037, -0.867, -11.851], [-5.036, -9.22, -11.851], [-5.07, -3.604, -11.766], [-5.059, -6.481, -11.764], [-2.548, -5.036, -11.744], [-2.526, -2.002, -11.605], [-2.524, -8.081, -11.61], [-5.039, -4.255, -9.721], [-5.03, -0.742, -9.719], [-5.03, -9.333, -9.716], [-5.042, -5.826, -9.723], [-2.507, -9.254, -9.695], [-2.51, -0.817, -9.698], [-2.523, -5.771, -9.636], [-2.52, -4.296, -9.635], [-3.779, -8.905, -8.932], [-3.792, -3.862, -8.929], [-6.278, -8.899, -8.93], [-1.249, -3.866, -8.926], [-3.792, -6.21, -8.931], [-3.778, -1.166, -8.934], [-6.288, -6.207, -8.93], [-1.243, -1.173, -8.935], [-3.783, -7.557, -8.128], [-3.782, -2.513, -8.127], [-6.285, -7.552, -8.124], [-1.251, -2.517, -8.124], [-3.771, -10.075, -7.917], [-6.288, -10.071, -7.916], [-3.791, -5.038, -7.907], [-6.287, -5.038, -7.902], [-2.518, -7.556, -7.194], [-2.517, -2.514, -7.194], [-5.032, -7.554, -7.187], [-5.033, -2.516, -7.186], [-7.547, -10.07, -7.07], [-2.522, -5.037, -7.067], [-5.03, -10.074, -7.069], [-5.038, -5.037, -7.055], [-2.516, -1.276, -6.233], [-5.037, -1.272, -6.232], [-2.517, -8.797, -6.236], [-5.036, -6.313, -6.227], [-2.516, -3.759, -6.237], [-2.516, -6.313, -6.234], [-5.036, -3.76, -6.23], [-5.035, -8.798, -6.235], [-1.259, -1.275, -5.34], [-3.777, -1.278, -5.344], [-6.293, -8.801, -5.344], [-3.774, -6.312, -5.342], [-3.774, -3.762, -5.346], [-1.259, -3.76, -5.342], [-6.294, -6.311, -5.34], [-3.777, -8.795, -5.345], [-6.294, -5.035, -4.455], [-6.295, -10.075, -4.456], [-1.259, 0.002, -4.457], [-3.777, -5.036, -4.457], [-3.776, -7.554, -4.445], [-3.776, -2.522, -4.447], [-1.26, -2.519, -4.446], [-6.295, -7.557, -4.448], [-5.036, -10.071, -3.561], [-5.036, -7.553, -3.561], [-5.036, -5.036, -3.561], [-2.518, -10.071, -3.561], [-2.518, -7.553, -3.561], [-2.518, -5.036, -3.561], [-2.518, -2.518, -3.561], [-5.036, -2.518, -3.561], [-5.036, -8.812, -2.67], [-5.036, -6.294, -2.67], [-5.036, -3.777, -2.67], [-2.518, -8.812, -2.67], [-2.518, -6.294, -2.67], [-2.518, -3.777, -2.67], [-2.518, -1.259, -2.67], [-5.036, -1.259, -2.67], [-1.259, -1.259, -1.78], [-3.777, -8.812, -1.78], [-3.777, -6.294, -1.78], [-3.777, -1.259, -1.78], [-6.294, -8.812, -1.78], [-6.294, -6.294, -1.78], [-1.259, -3.777, -1.78], [-3.777, -3.777, -1.78], [-3.777, -10.071, -0.89], [-3.777, -7.553, -0.89], [-3.777, -5.036, -0.89], [-3.777, 0.0, -0.89], [-6.294, -7.553, -0.89], [-6.294, -5.036, -0.89], [-1.259, -2.518, -0.89], [-3.777, -2.518, -0.89], [-5.036, -2.518, 0.0], [-2.518, -10.071, 0.0], [-2.518, -7.553, 0.0], [-2.518, -2.518, 0.0], [-5.036, -10.071, 0.0], [-5.036, -7.553, 0.0], [-5.036, -5.036, 0.0], [-2.518, -5.036, 0.0], [-5.036, -1.259, 0.89], [-2.518, -8.812, 0.89], [-2.518, -6.294, 0.89], [-2.518, -1.259, 0.89], [-5.036, -8.812, 0.89], [-5.036, -6.294, 0.89], [-5.036, -3.777, 0.89], [-2.518, -3.777, 0.89], [-3.777, -3.777, 1.78], [-3.777, -1.259, 1.78], [-6.294, -8.812, 1.78], [-1.259, -3.777, 1.78], [-1.259, -1.259, 1.78], [-3.777, -8.812, 1.78], [-3.777, -6.294, 1.78], [-6.294, -6.294, 1.78], [-3.777, -2.518, 2.67], [-6.294, -10.071, 2.67], [-6.294, -7.553, 2.67], [-1.259, -2.518, 2.67], [-3.777, -10.071, 2.67], [-3.777, -7.553, 2.67], [-3.777, -5.036, 2.67], [-1.259, -5.036, 2.67], [-2.518, -5.036, 3.561], [-2.518, -2.518, 3.561], [-5.036, -10.071, 3.561], [-5.036, -5.036, 3.561], [-5.036, -2.518, 3.561], [-2.518, -10.071, 3.561], [-2.518, -7.553, 3.561], [-5.036, -7.553, 3.561], [-2.516, -6.278, 4.454], [-2.52, -3.792, 4.455], [-5.038, -8.829, 4.454], [-5.036, -3.792, 4.455], [-5.036, -6.278, 4.452], [-5.034, -1.243, 4.455], [-2.519, -8.828, 4.454], [-2.517, -1.244, 4.455], [-3.778, -8.831, 5.343], [-3.778, -3.794, 5.346], [-3.776, -6.277, 5.34], [-6.292, -6.278, 5.346], [-1.257, -1.24, 5.344], [-1.26, -3.793, 5.346], [-6.296, -8.828, 5.348], [-3.775, -1.241, 5.347], [-3.776, -7.553, 6.167], [-1.258, -2.517, 6.175], [-6.294, -7.552, 6.178], [-3.778, -2.516, 6.176], [-3.776, -10.071, 6.301], [-3.776, -5.038, 6.3], [-3.777, -0.001, 6.305], [-6.296, -5.035, 6.303], [-2.526, -7.553, 7.018], [-5.025, -7.55, 7.018], [-5.037, -2.517, 7.027], [-2.518, -2.516, 7.024], [-2.524, -10.075, 7.237], [-2.511, -0.002, 7.236], [-5.03, -5.032, 7.234], [-2.524, -5.032, 7.236], [-5.046, -1.348, 8.047], [-5.028, -3.687, 8.043], [-2.532, -6.379, 8.04], [-2.525, -8.727, 8.038], [-5.019, -8.726, 8.041], [-5.026, -6.377, 8.042], [-2.511, -1.349, 8.042], [-2.524, -3.685, 8.041], [-6.296, -6.816, 8.746], [-6.292, -8.29, 8.745], [-1.261, -3.339, 8.809], [-3.777, -1.7, 8.807], [-1.262, -1.78, 8.826], [-3.776, -6.772, 8.829], [-3.771, -8.343, 8.833], [-3.776, -3.255, 8.823], [-1.249, -4.509, 10.721], [-3.766, -0.518, 10.716], [-6.262, -7.554, 10.853], [-3.752, -6.111, 10.871], [-3.739, -8.987, 10.877], [-1.255, -1.653, 10.959], [-3.772, -3.371, 10.958], [-5.607, -9.015, 13.19], [-5.605, -6.087, 13.185], [-5.558, -3.217, 13.336], [-3.037, -1.817, 13.335], [-3.052, -4.701, 13.331], [-0.532, -0.33, 13.335], [-3.064, -7.552, 13.342], [-2.222, -3.243, 15.746], [-4.74, -1.79, 15.746], [-2.232, -0.335, 15.717], [-2.211, -6.118, 15.736], [-4.752, -4.7, 15.714], [-7.248, -8.986, 15.739], [-4.755, -7.552, 15.691], [-1.368, -4.7, 18.159], [-3.896, -3.244, 18.129], [-1.378, -1.792, 18.128], [-6.397, -7.553, 18.185], [-3.905, -6.12, 18.135], [-3.883, -0.334, 18.162], [-3.906, -8.988, 18.137]]}}], "run_times": ["structure search with the learned potential PET-MAD, 5 runs (138 to 218 atoms): 687 to 1,341 s each on 16 vCPUs (AMD EPYC).", "r²SCAN relaxation in our DFT code (218 atoms): 400 s on 16 vCPUs (AMD EPYC).", "r²SCAN single point in our DFT code (218 atoms): 605 s on 16 vCPUs (AMD EPYC)."]}